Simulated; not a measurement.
{"formula": "TlCoInCl6", "space_group": "C2", "property": "effective masses", "method": {"name": "r²SCAN+U+rVV10 without spin–orbit coupling or phonons, as the bare bands' conductivity masses, averaged over each edge's carriers at 300 K", "program": "The DFT code and BoltzTraP2 26.3.1"}, "notes": ["A carrier's mass is the harmonic mean over directions.", "The distance to the next band is the least at one k-point, among the states within 0.1 eV of the edge.", "The masses are averaged over magnetic domains.", "The moments are held in their order, which a real crystal may have lost at 300 K. Another order, even of nearly the same energy, can halve or double a heavy mass.", "Values are capped at 50 mₑ. A heavier mass is only rough, and the interpolation's noise can make it far too light.", "These masses can depend strongly on the U, and with the same U two codes differed by a quarter in one of our tests. Real carriers in such a crystal may hop as small polarons, which are left out.", "The remaining notes are on the crystal's structure and ground state.", "The crystal's structure is within 0.1 Å of space group P312.", "In our tests on five chlorides and bromides, the gap in r²SCAN with a U was up to 1.5 eV too narrow.", "r²SCAN+U+rVV10 can choose the wrong magnetic order, or give one to a crystal that really has none.", "With a U, an order of the d orbitals can distort a crystal far more than it really does."], "caution": "Some of these results are doubtful; see the notes after them.", "structure": {"cell": {"a": 6.426, "b": 11.189, "c": 6.962, "beta": 90.16}, "sites": [["Tl", "2a", 0, 0, 0], ["Co", "2b", 0, 0.6666, 0.5], ["In", "2b", 0, 0.3336, 0.5], ["Cl", "4c", 0.1243, 0.5042, 0.7078], ["Cl", "4c", 0.1774, 0.813, 0.7042], ["Cl", "4c", 0.1904, 0.1826, 0.705]], "relaxed_in": "r²SCAN+U+rVV10 (U = 2.3 eV on Co)", "starting_structure": "a calculated one from the Alexandria database"}, "values": {"electron_mass_mₑ": 22, "electron_masses_by_direction_mₑ": {"along b": 11, "at 17° from the normal to the bc plane": 28, "at 17° from c": "over 50"}, "electron_density_of_states_mass_mₑ": 11, "effective_density_of_conduction_states_at_300_K_per_cm3": 9.8e+20, "distance_to_the_next_conduction_band_of_its_spin_eV": 0.57, "hole_mass_mₑ": 1.3, "hole_masses_by_direction_mₑ": {"at 13° from the normal to the ab plane": 0.81, "at 13° from a": 1.7, "along b": 1.8}, "hole_density_of_states_mass_mₑ": 1.9, "effective_density_of_valence_states_at_300_K_per_cm3": 6.4e+19, "distance_to_the_next_valence_band_of_its_spin_eV": 0.08}, "ground_state": {"method": "r²SCAN+U+rVV10", "program": "dft", "energy_above_hull_meV_per_atom": 24, "magnetic_order": "antiferromagnetic", "kind_of_order_is_decided_in_this_method": false}, "notes_on_the_results": {"notes": ["Electrons: 11.3 mₑ along b, 28.4 at 17° from the normal to the bc plane and 94 at 17° from c, with a harmonic mean of 22.4. Their density-of-states mass, with all bands and valleys, is 11.5 mₑ. At the edge's own wavevector, the next band of its spin lies 0.67 eV higher. Among the states within 0.1 eV of the edge, that vertical distance falls to about 0.57 eV.", "The magnetic cell is twice as large as the crystal's primitive cell. That folds the bands, so the next band can be the same one, brought from another wavevector.", "The remaining notes are on the crystal's structure and ground state.", "The crystal's relaxation began in space group P312 with 9 atoms in the primitive cell, and didn't keep that symmetry.", "The magnetic order is undecided, since the lowest states are too close to rank with confidence.", "The gap depends on the order: in r²SCAN+U+rVV10 and on the same k-points, another state, with a net moment of 3.0 μB per formula unit, has a gap that is 0.18 eV narrower."], "on_the_method": {"known_error": "We have no test on magnets or on bands as narrow as its electrons', whose masses depend strongly on the functional and the U, and whose real carriers often hop as small polarons."}}, "run_times": {"this_property": ["r²SCAN+U+rVV10 single point with band energies, 6 runs (18 atoms, 72 k-points, spin-polarised): from 58 s (bands at 1 k-point) to 4.6 min (bands at 320 k-points) on 16 vCPUs, summing to 13 min.", "BoltzTraP2, band interpolation and Boltzmann transport (18 atoms, 6 bands, 579 irreducible k-points): 5 s on 4 vCPUs (AMD EPYC).", "Together these used 3.5 vCPU-hours."]}}